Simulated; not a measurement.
{"material": "YGa₂ on ZnO(0001)", "family": "contacts to zinc oxide and gallium oxide", "design": {"semiconductor": "ZnO", "face": "(0001)", "contact": "YGa2"}, "name": "YGa₂ on ZnO(0001)", "semiconductor": "ZnO", "semiconductor_face": "(0001)", "contact": "YGa2", "contact_structure": "relaxed from COD 1523117", "contact_space_group": "P6/mmm", "spin": "none, so any magnetic order is left out", "terminating_element": null, "segregated_element": null, "method": "Periodic cells of alternating semiconductor and contact, each with two interfaces and its own orientation of the contact, which takes the strain. The learned potential PET-MAD chose each cell's endings and arrangement. Our DFT code then relaxed all but the semiconductor's middle in r²SCAN (PAW, 480 eV). A barrier joins r²SCAN's Fermi level to the bulk's HSE06 band edges through the electrostatic potential in that middle, with spin–orbit coupling in the valence edge. It is the named face's, and the interface energy is the mean of that face's and the opposite one's. The interface energy is against the bulk semiconductor and the strained contact, whose strain energy is the learned potential's, at the chemical potentials given, which are in the middle of any range that is left free, and against the pure element for any added atoms. That with no reservoir has each cell at the potentials that favour it least, of those that the two crystals allow. A relaxation has settled once its forces are under 0.12 eV/Å and the next step promises under 0.03 eV, or once they are under 0.35 eV/Å and two steps have gained under 0.03 eV.", "check_against_measurements": {"summary": "This method failed its comparison with measurements on such contacts. Against published electron barriers of 28 contacts on ZnO and β-Ga₂O₃, it was 0.57 eV off (root mean square), and 0.28 eV too low on average. The difference between two contacts was 0.75 eV off, which is worse than the 0.25 eV of predicting none, as it makes barriers vary with the metal far more than measured ones do. Compounds and interface energies are unchecked. That comparison came before the search was made to favour stoichiometric faces, and a rerun of most of its cases was still worse than predicting none. The calculated gaps of ZnO and β-Ga₂O₃ are only 2.50 and 4.19 eV, against a measured 3.35 (as quoted in Allen's thesis, University of Canterbury, 2008) and 4.88 (as quoted by Mock et al., Physical Review B 96, 245205, 2017), so hole barriers are probably too low. So these values are this method's, and aren't known to be a real contact's.", "properties": {}}, "notes": ["on this polar face the barrier is rough, as the potential's slope in the semiconductor's middle is followed in a straight line to the face", "every interface is clean and at 0 K; the search lets the outer 3 to 4 Å of each crystal mix, which for a reactive metal can take up most or all of the contact, as that may be only 11 Å thick", "the search is short and can miss the lowest arrangement, and the barriers have no image lowering or band bending", "the k-mesh is shifted to leave out the zone's centre, so states at a band's very edge aren't sampled; a negative barrier means that the Fermi level lies in the band, and its size is rough", "VASP supplied the band edges' small steps from the k-mesh to the true extrema, and the spin–orbit shift", "in choosing the cells, any more or less O than a stoichiometric face has was priced at whichever end of the semiconductor's range of chemical potentials favours it least", "the search could add or remove outer atoms, so the element that meets the contact needn't be the one that usually ends this face"], "caution": "Some of these results are doubtful; see the notes after them.", "electron_barrier_eV": -0.85, "hole_barrier_eV": 3.35, "hse06_band_gap_eV": 2.5, "interface_energy_J_per_m2": -2.55, "interface_energy_with_no_reservoir_J_per_m2": -0.22, "values_are": "means over the cells", "cells_without_a_result": 0, "barrier_standard_error_eV": 0.27, "barrier_standard_error_is": "from the 0.27 eV by which such a contact's cells usually scatter", "chemical_potentials_against_the_elements_eV": {"Zn": -1.64, "O": -1.64, "Y": -1.18, "Ga": -0.59}, "cells": [{"contact_face": "(0001)", "contact_strains_percent": [2.6, 2.6], "area_angstrom2": 63.6, "formula": "Ga24O62Y18Zn55", "electron_barrier_eV": -0.85, "hole_barrier_eV": 3.35, "interface_energy_J_per_m2": -2.55, "rough_electron_barrier_at_the_opposite_face_eV": -0.27, "depth_of_the_deepest_atom_whose_bonding_differs_from_the_bulks_angstrom": 5.7, "k_mesh": [4, 4, 1], "largest_force_eV_per_angstrom": 0.102, "relaxation_settled": true, "thickest_mixed_layer_angstrom": 2.9, "contact_atoms": 42, "contact_atoms_over_3.6_angstrom_from_the_semiconductors": 23, "structure_from_the_learned_potential": {"lattice_angstrom": [[-1.619, 8.415, 0.0], [-6.478, -5.61, 0.0], [-3.706, 1.303, 36.754]], "species": ["Ga", "Ga", "Ga", "Ga", "Ga", "Ga", "Ga", "Ga", "Y", "O", "Y", "Y", "Y", "O", "O", "O", "O", "O", "O", "O", "Zn", "Zn", "Zn", "Zn", "Zn", "Zn", "O", "O", "O", "O", "O", "O", "O", "Zn", "Zn", "Zn", "Zn", "Zn", "Zn", "Zn", "O", "O", "O", "O", "O", "O", "O", "Zn", "Zn", "Zn", "Zn", "Zn", "Zn", "Zn", "O", "O", "O", "O", "O", "O", "O", "Zn", "Zn", "Zn", "Zn", "Zn", "Zn", "Zn", "O", "O", "O", "O", "O", "O", "O", "Zn", "Zn", "Zn", "Zn", "Zn", "Zn", "Zn", "O", "O", "O", "O", "O", "O", "O", "Zn", "Zn", "Zn", "Zn", "Zn", "Zn", "Zn", "O", "O", "O", "O", "O", "O", "O", "Zn", "Zn", "Zn", "Zn", "Zn", "Zn", "Zn", "Zn", "Zn", "Zn", "Zn", "Zn", "O", "O", "Zn", "O", "O", "Zn", "O", "Y", "Y", "O", "O", "O", "Y", "O", "O", "O", "Y", "Y", "Y", "O", "Ga", "Ga", "Ga", "Ga", "Ga", "Ga", "Ga", "Ga", "Y", "Y", "Y", "Y", "Ga", "Ga", "Ga", "Ga", "Ga", "Ga", "Ga", "Ga", "Y", "Y", "Y", "Y"], "cartesian_positions_angstrom": [[-1.062, 4.907, -15.205], [-0.161, 0.56, -15.059], [-5.849, -2.621, -15.03], [-4.2, 1.996, -14.934], [-3.363, -2.16, -14.986], [-2.52, 0.095, -14.344], [-3.466, 4.379, -14.55], [-6.645, 1.548, -14.49], [-1.645, 2.629, -12.961], [-6.007, -2.497, -12.947], [-5.126, -0.448, -12.654], [-6.274, 4.055, -12.437], [-1.622, -0.808, -10.649], [-6.199, -5.369, -11.054], [-3.617, 0.045, -10.95], [-4.945, 2.924, -10.946], [-3.167, 5.531, -10.779], [-6.407, -0.112, -10.832], [-1.677, 2.676, -10.781], [-4.7, -2.849, -10.682], [-3.439, 1.904, -10.189], [-6.428, 1.792, -10.216], [-1.584, 4.623, -10.178], [-6.423, -3.638, -10.042], [-4.685, 4.666, -9.97], [-4.902, -1.056, -9.862], [-3.275, 1.863, -8.24], [-6.489, 1.85, -8.254], [-1.606, 4.669, -8.208], [-1.621, -0.887, -8.382], [-6.489, -3.727, -8.126], [-4.831, 4.663, -8.057], [-4.85, -0.957, -7.987], [-1.626, 8.394, -7.552], [-3.195, 5.67, -7.549], [-3.186, 0.016, -7.508], [-1.67, 2.814, -7.518], [-6.512, 0.012, -7.474], [-4.884, 2.764, -7.489], [-4.852, -2.86, -7.408], [-4.859, -2.815, -5.477], [-6.484, 0.011, -5.532], [-3.22, 0.004, -5.564], [-4.864, 2.797, -5.545], [-0.006, -0.003, -5.601], [-1.634, 2.807, -5.564], [-3.225, 5.632, -5.59], [-6.5, -3.75, -4.892], [-1.627, 4.674, -4.892], [-4.853, -0.924, -4.895], [-6.492, 1.881, -4.885], [-1.611, -0.934, -4.886], [-3.242, 1.867, -4.886], [-4.829, 4.674, -4.894], [-6.478, -3.74, -2.929], [-1.619, 4.675, -2.929], [-4.858, -0.935, -2.929], [-6.478, 1.87, -2.929], [-1.619, -0.935, -2.929], [-3.239, 1.87, -2.929], [-4.858, 4.675, -2.929], [-4.858, -2.805, -2.296], [-6.478, 0.0, -2.296], [-3.239, 0.0, -2.296], [-4.858, 2.805, -2.296], [0.0, 0.0, -2.296], [-1.619, 2.805, -2.296], [-3.239, 5.61, -2.296], [-4.858, -2.805, -0.316], [-6.478, 0.0, -0.316], [-3.239, 0.0, -0.316], [-4.858, 2.805, -0.316], [0.0, 0.0, -0.316], [-1.619, 2.805, -0.316], [-3.239, 5.61, -0.316], [-6.478, -3.74, 0.316], [-1.619, 4.675, 0.316], [-4.858, -0.935, 0.316], [-6.478, 1.87, 0.316], [-1.619, -0.935, 0.316], [-3.239, 1.87, 0.316], [-4.858, 4.675, 0.316], [-6.478, -3.74, 2.296], [-1.619, 4.675, 2.296], [-4.858, -0.935, 2.296], [-6.478, 1.87, 2.296], [-1.619, -0.935, 2.296], [-3.239, 1.87, 2.296], [-4.858, 4.675, 2.296], [-4.858, -2.805, 2.929], [-6.478, 0.0, 2.929], [-3.239, 0.0, 2.929], [-4.858, 2.805, 2.929], [0.0, 0.0, 2.929], [-1.619, 2.805, 2.929], [-3.239, 5.61, 2.929], [-4.787, -2.798, 4.944], [-6.428, 0.008, 4.928], [-3.306, -0.029, 4.921], [-4.889, 2.827, 4.905], [0.0, -0.073, 4.92], [-1.622, 2.826, 5.032], [-3.281, 5.646, 4.915], [-6.379, -3.797, 5.334], [-1.623, 4.85, 5.467], [-4.883, -0.959, 5.68], [-6.41, 1.838, 5.642], [-1.696, -0.903, 5.534], [-3.358, 1.801, 5.494], [-4.817, 4.662, 5.742], [-1.54, 2.867, 7.176], [-6.124, 1.004, 8.212], [-4.683, -0.961, 8.263], [-7.806, 2.573, 7.541], [-4.675, -3.319, 7.915], [-1.712, 4.76, 7.525], [-1.6, -0.786, 7.545], [-4.519, 3.287, 7.921], [-3.212, 1.92, 7.514], [-6.514, -3.899, 7.459], [-3.54, 5.749, 7.914], [-5.665, 3.798, 9.365], [-2.246, 0.654, 9.235], [-1.401, 4.452, 9.709], [-3.162, 5.763, 10.014], [-3.76, -0.629, 10.104], [-2.276, 2.589, 10.251], [-3.698, -2.942, 10.615], [-6.717, 0.727, 10.181], [-5.852, -2.258, 10.764], [-0.77, 0.386, 10.812], [-5.367, -0.219, 11.587], [-2.029, 6.901, 11.646], [-7.425, -3.345, 11.922], [-7.607, -0.882, 12.112], [-4.668, 6.139, 13.659], [-3.842, 1.933, 13.974], [-7.189, -0.854, 14.106], [-6.26, 1.514, 14.071], [-2.252, 0.036, 14.237], [-7.866, 3.338, 14.236], [-5.408, -2.713, 14.389], [-3.157, 4.291, 14.394], [-4.674, -0.334, 15.978], [-1.484, 2.377, 15.971], [-5.515, 3.734, 16.058], [-2.245, 6.632, 15.998], [-3.862, 1.932, 18.113], [-7.139, -0.88, 18.081], [-4.697, 6.145, 18.269], [-7.928, 3.342, 18.079], [-2.262, 0.047, 17.896], [-5.493, -2.716, 17.818], [-3.088, 4.287, 17.84], [-6.31, 1.449, 17.962], [-4.766, -0.348, 19.97], [-1.395, 2.362, 20.014], [-5.562, 3.726, 19.996], [-2.178, 6.662, 20.023]]}, "structure_relaxed_in_r2scan": {"lattice_angstrom": [[-1.619, 8.415, 0.0], [-6.478, -5.61, 0.0], [-3.693, 1.302, 36.855]], "species": ["Ga", "Ga", "Ga", "Ga", "Ga", "Ga", "Ga", "Ga", "Y", "O", "Y", "Y", "Y", "O", "O", "O", "O", "O", "O", "O", "Zn", "Zn", "Zn", "Zn", "Zn", "Zn", "O", "O", "O", "O", "O", "O", "O", "Zn", "Zn", "Zn", "Zn", "Zn", "Zn", "Zn", "O", "O", "O", "O", "O", "O", "O", "Zn", "Zn", "Zn", "Zn", "Zn", "Zn", "Zn", "O", "O", "O", "O", "O", "O", "O", "Zn", "Zn", "Zn", "Zn", "Zn", "Zn", "Zn", "O", "O", "O", "O", "O", "O", "O", "Zn", "Zn", "Zn", "Zn", "Zn", "Zn", "Zn", "O", "O", "O", "O", "O", "O", "O", "Zn", "Zn", "Zn", "Zn", "Zn", "Zn", "Zn", "O", "O", "O", "O", "O", "O", "O", "Zn", "Zn", "Zn", "Zn", "Zn", "Zn", "Zn", "Zn", "Zn", "Zn", "Zn", "Zn", "O", "O", "Zn", "O", "O", "Zn", "O", "Y", "Y", "O", "O", "O", "Y", "O", "O", "O", "Y", "Y", "Y", "O", "Ga", "Ga", "Ga", "Ga", "Ga", "Ga", "Ga", "Ga", "Y", "Y", "Y", "Y", "Ga", "Ga", "Ga", "Ga", "Ga", "Ga", "Ga", "Ga", "Y", "Y", "Y", "Y"], "cartesian_positions_angstrom": [[-1.106, 4.902, -15.175], [-0.196, 0.542, -14.977], [-5.86, -2.636, -15.011], [-4.234, 2.046, -14.863], [-3.38, -2.152, -15.048], [-2.599, 0.134, -14.416], [-3.492, 4.404, -14.518], [-6.659, 1.528, -14.52], [-1.654, 2.64, -12.956], [-6.004, -2.495, -12.935], [-5.145, -0.429, -12.65], [-6.247, 4.039, -12.455], [-1.607, -0.83, -10.741], [-6.181, -5.376, -11.041], [-3.613, 0.032, -10.939], [-4.942, 2.925, -10.908], [-3.154, 5.51, -10.747], [-6.396, -0.108, -10.813], [-1.662, 2.662, -10.777], [-4.686, -2.852, -10.681], [-3.429, 1.892, -10.2], [-6.422, 1.795, -10.206], [-1.566, 4.609, -10.177], [-6.4, -3.647, -10.048], [-4.685, 4.662, -9.958], [-4.887, -1.062, -9.861], [-3.272, 1.863, -8.242], [-6.486, 1.849, -8.244], [-1.597, 4.668, -8.2], [-1.615, -0.884, -8.434], [-6.481, -3.727, -8.129], [-4.824, 4.665, -8.041], [-4.842, -0.959, -7.984], [-1.636, 8.39, -7.568], [-3.186, 5.686, -7.565], [-3.166, 0.01, -7.525], [-1.666, 2.81, -7.525], [-6.501, 0.011, -7.474], [-4.876, 2.762, -7.488], [-4.849, -2.86, -7.406], [-4.857, -2.816, -5.468], [-6.482, 0.01, -5.524], [-3.214, 0.003, -5.569], [-4.862, 2.794, -5.537], [-0.007, -0.004, -5.604], [-1.633, 2.806, -5.563], [-3.221, 5.634, -5.593], [-6.499, -3.752, -4.899], [-1.626, 4.674, -4.9], [-4.847, -0.921, -4.902], [-6.494, 1.883, -4.892], [-1.609, -0.933, -4.892], [-3.24, 1.864, -4.893], [-4.823, 4.676, -4.903], [-6.478, -3.74, -2.929], [-1.619, 4.675, -2.929], [-4.858, -0.935, -2.929], [-6.478, 1.87, -2.929], [-1.619, -0.935, -2.929], [-3.239, 1.87, -2.929], [-4.858, 4.675, -2.929], [-4.858, -2.805, -2.296], [-6.478, 0.0, -2.296], [-3.239, 0.0, -2.296], [-4.858, 2.805, -2.296], [0.0, 0.0, -2.296], [-1.619, 2.805, -2.296], [-3.239, 5.61, -2.296], [-4.858, -2.805, -0.316], [-6.478, 0.0, -0.316], [-3.239, 0.0, -0.316], [-4.858, 2.805, -0.316], [0.0, 0.0, -0.316], [-1.619, 2.805, -0.316], [-3.239, 5.61, -0.316], [-6.478, -3.74, 0.316], [-1.619, 4.675, 0.316], [-4.858, -0.935, 0.316], [-6.478, 1.87, 0.316], [-1.619, -0.935, 0.316], [-3.239, 1.87, 0.316], [-4.858, 4.675, 0.316], [-6.478, -3.74, 2.296], [-1.619, 4.675, 2.296], [-4.858, -0.935, 2.296], [-6.478, 1.87, 2.296], [-1.619, -0.935, 2.296], [-3.239, 1.87, 2.296], [-4.858, 4.675, 2.296], [-4.858, -2.805, 2.929], [-6.478, 0.0, 2.929], [-3.239, 0.0, 2.929], [-4.858, 2.805, 2.929], [0.0, 0.0, 2.929], [-1.619, 2.805, 2.929], [-3.239, 5.61, 2.929], [-4.762, -2.798, 4.939], [-6.417, -0.002, 4.936], [-3.314, -0.042, 4.926], [-4.889, 2.803, 4.902], [0.008, -0.076, 4.913], [-1.602, 2.833, 5.026], [-3.263, 5.652, 4.905], [-6.362, -3.796, 5.312], [-1.617, 4.854, 5.499], [-4.88, -0.969, 5.72], [-6.41, 1.827, 5.672], [-1.688, -0.896, 5.54], [-3.328, 1.8, 5.48], [-4.771, 4.642, 5.714], [-1.478, 2.853, 7.206], [-6.086, 1.055, 8.329], [-4.722, -0.953, 8.334], [-7.798, 2.575, 7.55], [-4.613, -3.28, 7.871], [-1.756, 4.732, 7.535], [-1.586, -0.804, 7.546], [-4.466, 3.236, 7.919], [-3.153, 1.918, 7.469], [-6.438, -3.901, 7.397], [-3.607, 5.743, 7.942], [-5.628, 3.77, 9.32], [-2.298, 0.625, 9.216], [-1.411, 4.5, 9.718], [-3.221, 5.77, 10.001], [-3.809, -0.629, 10.131], [-2.262, 2.6, 10.131], [-3.753, -2.986, 10.633], [-6.728, 0.772, 10.234], [-5.885, -2.253, 10.686], [-0.794, 0.372, 10.74], [-5.381, -0.256, 11.649], [-2.06, 6.928, 11.659], [-7.464, -3.351, 11.854], [-7.643, -0.883, 12.083], [-4.666, 6.18, 13.638], [-3.859, 1.942, 13.788], [-7.214, -0.853, 14.06], [-6.263, 1.518, 14.156], [-2.272, 0.079, 14.152], [-7.883, 3.361, 14.133], [-5.416, -2.704, 14.237], [-3.199, 4.274, 14.319], [-4.635, -0.371, 15.952], [-1.472, 2.364, 15.974], [-5.556, 3.78, 16.026], [-2.284, 6.669, 15.969], [-3.884, 1.94, 18.075], [-7.145, -0.866, 18.118], [-4.708, 6.146, 18.207], [-7.932, 3.355, 18.055], [-2.282, 0.061, 17.988], [-5.512, -2.708, 17.896], [-3.095, 4.286, 17.854], [-6.315, 1.459, 18.039], [-4.725, -0.333, 20.048], [-1.433, 2.326, 20.061], [-5.568, 3.738, 20.05], [-2.216, 6.717, 20.069]]}}], "notes_on_the_results": {"notes": ["in cell 1 one or more of the contact's atoms have at least four O neighbours, as in their oxide, which the mixed layer's thickness can miss; the barrier is that of this reacted interface", "in cell 1 the two interfaces together hold much more O than the semiconductor's formula gives, as the search could add and remove atoms; a real contact with less O to draw on could have another barrier", "at electron barriers under 0.37 eV the Fermi level is inside r²SCAN's own conduction band, whose electrons may hold the barrier up", "in its cell the two crystals have mixed, so the interface isn't abrupt: the barrier there is that of the mixed layer found, and not of the contact's own crystal and face, and the interface energy includes the heat of that reaction, as far as this thin cell and short search let it go", "the search could add or remove atoms at the chemical potentials given, as if from a reservoir, and the interface energy includes what that gained; had the two crystals been their only source, with pure elements left over, the same cells would give −0.22 J/m², or less if those elements reacted in turn"]}, "run_times": ["structure search with the learned potential PET-MAD, 5 runs (118 to 188 atoms): 395 to 864 s each on 16 vCPUs (AMD EPYC, Intel Xeon).", "r²SCAN relaxation in our DFT code (159 atoms): 153 s on 16 vCPUs (Intel Xeon).", "r²SCAN single point in our DFT code (159 atoms): 1,222 s on 16 vCPUs (Intel Xeon)."]}